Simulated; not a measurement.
{"formula": "Ce4B4I5", "space_group": "C2/m", "property": "magnetic ground state among collinear orders", "method": {"name": "r²SCAN+rVV10", "program": "dft", "known_error": "On compounds of Ce, Yb and the actinides in our tests, it told rightly whether a magnet has a net moment or is an antiferromagnet in 29 of 41, and gave moments to 30 of 43 that have no magnetic order. Its competing phases and elements may have used any of our builds. Put on one zero, their energies agreed within 0.13 meV per atom in nine of ten, but about one magnetic run in fifty ended in another state."}, "notes": ["The moments are spins alone, and a site's is that within a sphere whose radius is about 0.4 of its atom's shortest bond.", "A label such as Ce1 counts that element's sites, in the structure's order.", "The values with spin–orbit coupling rest on a further run, with no atom moved and the spins started along c. All the others leave it out. A small change in Ce's spin doesn't show that the coupling matters little.", "r²SCAN leaves the 4f electron of trivalent Ce at the Fermi level, which can make an insulator a metal. A partly filled 4f shell has several states in r²SCAN, and a calculation can end in one that is up to 0.1 eV per atom above the lowest.", "Beside the open 4f shell of trivalent Ce, Eu or Yb, the gap in r²SCAN+rVV10 usually opens at the 4f levels, and was 4 to 8 times too narrow in our tests on five oxides.", "The moment on Ce is the spin alone, without the orbital moment, which opposes the spin and is usually larger."], "caution": "Some of these results are doubtful; see the notes after them.", "structure": {"cell": {"a": 19.038, "b": 4.319, "c": 10.141, "beta": 107.97}, "sites": [["Ce", "4i", 0.1363, 0, 0.0678], ["Ce", "4i", 0.4906, 0, 0.7478], ["B", "4g", 0, 0.3149, 0], ["B", "4i", 0.003, 0, 0.0977], ["I", "2c", 0, 0, 0.5], ["I", "4i", 0.3132, 0, 0.678], ["I", "4i", 0.3288, 0, 0.1519]], "relaxed_in": "r²SCAN+rVV10", "starting_structure": "a guess, made by putting other elements into another crystal's structure, and relaxing or resizing it with learned potentials"}, "values": {"magnetic_order": "antiferromagnetic", "kind_of_order_is_decided_in_this_method": false, "net_moment_μB_per_formula_unit": 0.0, "site_moments_μB": {"Ce1": [0.99, -0.99], "Ce2": [0.96, -0.96]}, "with_spin_orbit": {"sizes_of_spin_moments_μB": {"Ce": 0.96}}, "without_it_on_the_same_k_points": {"sizes_of_spin_moments_μB": {"Ce": 0.97}}, "list_of_orders_from_another_structure_or_filling": [{"order": "the ground state's order (spins opposed in half of the Ce1–Ce2 pairs at 4.10 Å, all of the Ce1–Ce1 pairs at 4.95 Å, none of the Ce2–Ce2 pairs at 6.74 Å and none of the Ce1–Ce2 pairs at 6.76 Å)", "energy_meV_per_magnetic_atom": -55}, {"order": "spins opposed in half of the Ce1–Ce2 pairs at 4.10 Å, all of the Ce1–Ce1 pairs at 4.95 Å, none of the Ce2–Ce2 pairs at 6.74 Å and all of the Ce1–Ce2 pairs at 6.76 Å", "energy_meV_per_magnetic_atom": -55}, {"order": "spins opposed in half of the Ce1–Ce2 pairs at 4.10 Å, none of the Ce1–Ce1 pairs at 4.95 Å, all of the Ce2–Ce2 pairs at 6.74 Å and all of the Ce1–Ce2 pairs at 6.76 Å", "energy_meV_per_magnetic_atom": -54}, {"order": "parallel spins", "energy_meV_per_magnetic_atom": 0}]}, "ground_state": {"method": "r²SCAN+rVV10", "program": "dft", "energy_above_hull_meV_per_atom": 0}, "notes_on_the_results": {"notes": ["By their coarse meshes of k-points, the list's energies can be several meV off.", "The magnetic order is undecided, since the lowest states are too close to rank with confidence. One of them has a net moment of 2.0 μB per formula unit, and the values are for another. Spins are opposed in half of the Ce1–Ce2 pairs at 4.10 Å and in half at 4.16 Å. The spins form (111) layers 1.7 to 2.1 Å apart, two up and two down. The pairs that I bridges at over 140° are Ce–I–Ce at 6.72 Å (180°) and 6.76 Å (176°), all parallel.", "This is the lowest state found from 27 collinear starts. The list's distances and energies, per Ce, are from rougher runs with fewer k-points, on the structure to which parallel spins first relaxed. With the two compared states relaxed and with the full k-points, this state lies 3.8 meV per Ce below parallel spins. The gap depends on the order: in r²SCAN+rVV10 and on the same k-points, another state, with a net moment of 2.0 μB per formula unit, has a gap that is 0.13 eV narrower. The list leaves out further states, from −54 up.", "Parallel spins gain 45 meV per Ce by a distortion that changes the crystal's symmetry, to which an opposed order led, and the comparison allows for that. Much of that gain may come from another filling of the f orbitals, and not from the atoms' moves.", "The list is from before parallel spins gained 45 meV per Ce, so its differences hold much of that gain, and aren't couplings of the spins.", "The ground state's band edges weren't searched for again with spin–orbit coupling, so its gap with that may be too wide."]}}